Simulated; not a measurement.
{"formula": "LiSO3Br", "space_group": "C2/m", "property": "Bader charges", "method": {"name": "r²SCAN+rVV10, with Bader's analysis of the density", "program": "our DFT code", "known_error": "In our tests on over 100 crystals, our DFT code's and VASP's mean charges of an element differed by 0.01 e in the median, and by about 0.3 e at most, in perchlorates, where our DFT code's match a calculation with all the electrons."}, "notes": ["A Bader charge is not an oxidation state: in a salt it's usually smaller, and in an alloy it also counts how the atoms share the space.", "Our own script averages the atoms' charges, and gives any maximum of the density on a bond between two like atoms of a non-metal or metalloid to those atoms.", "The remaining notes are on the crystal's structure and ground state.", "The gap in r²SCAN+rVV10 is typically 20 to 30% too narrow, by our tests."], "values": {"mean_charges_e": {"Li": 0.92, "S": 3.45, "Br": -0.12, "O": -1.42}, "mean_basin_volumes_Å3": {"Li": 3.2, "S": 5.4, "Br": 36.8, "O": 17.9}}, "structure": {"cell": {"a": 8.743, "b": 7.657, "c": 6.104, "beta": 93.07}, "sites": [["Li", "4g", 0, 0.1913, 0], ["S", "4i", 0.2931, 0, 0.2057], ["Br", "4i", 0.2751, 0, 0.5668], ["O", "4i", 0.1329, 0, 0.1203], ["O", "8j", 0.1279, 0.3405, 0.8425]], "relaxed_in": "r²SCAN+rVV10", "starting_structure": "a calculated one from the Open Quantum Materials Database"}, "ground_state": {"method": "r²SCAN+rVV10", "program": "our DFT code", "energy_above_hull_meV_per_atom": 23, "magnetic_order": "none"}, "notes_on_the_results": {"notes": ["The basins leave out 3% of the cell, where the density is under 0.001 electrons per bohr³."]}, "run_times": {"this_property": ["Our DFT code, r²SCAN+rVV10 single point with Bader charges (12 atoms, 196 k-points): 8 s on 16 vCPUs (Intel Xeon)."]}}